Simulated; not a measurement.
{"formula": "BaNiSbH2", "space_group": "P6_3/mmc", "property": "optical response and colour of a metal", "method": {"name": "r²SCAN", "program": "dft", "known_error": "In our tests on 21 metals, its reflectance near 633 nm missed the measured one by 4 percentage points in the median, but by 19 to 28 in copper, TiN and AuAl₂, and in an earlier test by 38 in VN."}, "notes": ["The spectrum is that of independent particles, without local fields or spin–orbit coupling. The free electrons' damping isn't calculated, but taken as 0.1 eV. The transitions between bands are smeared by 0.1 eV, and their lifetimes, which would smooth peaks and dips, are left out.", "A reflectance is a flat surface's at normal incidence, and the colour is that of its mirror reflection in daylight. They and ε are means over polarisations. The film is free-standing and has that mean ε, and the sunlight is AM1.5G. The sphere is far smaller than the wavelength, and a value for a range is a mean over photon energy. The dip is the lowest clear local minimum from 390 to 750 nm, and its place is only rough.", "The lowest plasmon is taken as the first energy at which ε₁ rises through zero with an ε₂ under 2, or under 5 if that zero is sharp. The strongest peak of energy loss can lie far higher. Over 8 eV ε₁ often grazes zero, so the plasmon can be many eV wide, and another zero could have counted. Its energy hasn't been tested against measurement."], "structure": {"cell": {"a": 4.489, "c": 9.857}, "sites": [["Ba", "2a", 0, 0, 0], ["Ni", "2c", "1/3", "2/3", 0.25], ["Sb", "2d", "1/3", "2/3", 0.75], ["H", "4f", "1/3", "2/3", 0.0942]], "relaxed_in": "r²SCAN", "starting_structure": "a calculated one, made by putting other elements into a structure from the Materials Project or the Crystallography Open Database and relaxing it with the learned potential PET-OMat"}, "values": {"unscreened_plasma_energy_of_free_electrons_eV": 3.87, "least_unscreened_plasma_energy_over_polarisations_eV": 3.76, "polarisation_of_plasmon_and_onset": "none, as they are those of the mean ε", "lowest_plasmon_eV": 11.95, "interband_onset_eV": null, "reflectance_percent": {"450 nm": 34, "550 nm": 35, "633 nm": 36, "650 nm": 37}, "permittivity_at_633_nm": {"ε1": 1.0, "ε2": 8.4}, "dip_in_reflectance": {"wavelength_nm": 400, "reflectance_percent": 20}, "interband_ε2": {"0.5 eV": 8.3, "0.75 eV": 17, "1 eV": 28, "1.25 eV": 7.7, "1.5 eV": 6.5, "2 eV": 8.2, "3 eV": 4.2, "5 eV": 6.0}, "colour_CIELAB": {"L*": 66, "a*": 0, "b*": 3, "C*": 3}, "sunlight_absorbed_by_an_opaque_piece_percent": 54, "daylight_through_a_10_nm_film_percent": 48, "width_of_hyperbolic_range_eV": 0.0, "absorption_of_a_small_sphere_in_water_um2_per_um3": {"400 to 700 nm": 26, "700 to 1350 nm": 14}, "mean_interband_ε2_from_800_to_2500_nm": 14}, "ground_state": {"method": "r²SCAN", "program": "dft", "energy_above_hull_meV_per_atom": 0, "magnetic_order": "none"}, "notes_on_the_results": {"notes": ["The free electrons' plasma energy is 3.87 eV (3.8 across c and 4.1 along c). The mean ε₁ first rises through zero at 1.55 eV, but with an ε₂ of 7.2 that is too damped to count as a plasmon. The lowest zero that is sharp, or has little loss, is the plasmon at 11.95 eV. By axis, the lowest plasmons are: none under 8 eV (a zero at 0.64 eV is too damped) across c and 2.97 eV (a zero at 1.43 eV is too damped) along c.", "Up to 8 eV, the mean ε₂ of the transitions between bands has local peaks of 28 at 1.0 eV, 8.4 at 1.8 eV and 8.3 at 4.3 eV. It is already over 1 at 0.3 eV, the lowest energy that is looked at, so no onset is given. A clear window, in which it stays under 1 just above the plasmon, is looked for only where the plasmon lies under 5 eV.", "At 633 nm, by axis, ε is 0.24 + 9.9i across c and 2.6 + 5.5i along c. Depending on the polarisation, it reflects 42% across c and 26% along c, a contrast of 16 points.", "Between 0.5 and 5 eV, a small sphere of it in water absorbs with its most prominent peak at 2.88 eV, where its cross-section for each volume is 45 μm² per μm³ and ε is −1.5 + 2.7i for the polarisation that absorbs most. By 5 eV that cross-section has risen further, to 61. The sphere's plasmon needs ε₁ near −3.5 and a small ε₂.", "From 6.46 eV to 7.51 eV, ε₁ is negative for one polarisation and positive for another, and that is the widest of several such stretches. But to count as hyperbolic it has to be larger in size than ε₂ in both, and no such range is 0.05 eV wide. Within that stretch it comes nearest at 6.60 eV, where ε is −0.47 + 4.4i across c and 1.1 + 6.1i along c."]}, "run_times": {"this_property": ["r²SCAN single point with independent-particle optics (10 atoms, 500 k-points, 118 bands, k·p interpolation between the k-points): 63 s on 4 vCPUs (Intel Xeon)."]}}